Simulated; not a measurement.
{"formula": "CaRh6As4", "space_group": "P-6m2", "property": "optical response and colour of a metal", "method": {"name": "r²SCAN", "program": "dft", "known_error": "In our tests on 21 metals, its reflectance near 633 nm missed the measured one by 4 percentage points in the median, but by 19 to 28 in copper, TiN and AuAl₂, and in an earlier test by 38 in VN."}, "notes": ["The spectrum is that of independent particles, without local fields or spin–orbit coupling. The free electrons' damping isn't calculated, but taken as 0.1 eV. The transitions between bands are smeared by 0.1 eV, and their lifetimes, which would smooth peaks and dips, are left out.", "A reflectance is a flat surface's at normal incidence, and the colour is that of its mirror reflection in daylight. They and ε are means over polarisations. The film is free-standing and has that mean ε, and the sunlight is AM1.5G. The sphere is far smaller than the wavelength, and a value for a range is a mean over photon energy.", "The lowest plasmon is taken as the first energy at which ε₁ rises through zero with an ε₂ under 2, or under 5 if that zero is sharp. The strongest peak of energy loss can lie far higher. Over 8 eV ε₁ often grazes zero, so the plasmon can be many eV wide, and another zero could have counted. Its energy hasn't been tested against measurement."], "structure": {"cell": {"a": 7.229, "c": 3.772}, "sites": [["Ca", "1a", 0, 0, 0], ["Rh", "3j", 0.5347, 0.4653, 0], ["Rh", "3k", 0.1999, 0.8001, 0.5], ["As", "1c", "1/3", "2/3", 0], ["As", "3k", 0.8118, 0.1882, 0.5]], "relaxed_in": "r²SCAN", "starting_structure": "a measured one from the Crystallography Open Database"}, "values": {"unscreened_plasma_energy_of_free_electrons_eV": 2.97, "polarisation_of_plasmon_and_onset": "none, as they are those of the mean ε", "lowest_plasmon_eV": 21.51, "interband_onset_eV": null, "reflectance_percent": {"450 nm": 52, "550 nm": 51, "633 nm": 50, "650 nm": 50}, "permittivity_at_633_nm": {"ε1": 6.4, "ε2": 20}, "interband_ε2": {"0.5 eV": 41, "0.75 eV": 34, "1 eV": 21, "1.25 eV": 23, "1.5 eV": 20, "2 eV": 20, "3 eV": 14, "5 eV": 8.2}, "colour_CIELAB": {"L*": 77, "a*": -2, "b*": -1, "C*": 2}, "sunlight_absorbed_by_an_opaque_piece_percent": 48, "daylight_through_a_10_nm_film_percent": 21, "width_of_hyperbolic_range_eV": 0.0, "absorption_of_a_small_sphere_in_water_um2_per_um3": {"400 to 700 nm": 13, "700 to 1350 nm": 4.9}, "mean_interband_ε2_from_800_to_2500_nm": 26}, "ground_state": {"method": "r²SCAN", "program": "dft", "energy_above_hull_meV_per_atom": 0, "magnetic_order": "none"}, "notes_on_the_results": {"notes": ["The free electrons' plasma energy is 2.97 eV (3.0 across c and 2.9 along c). The mean ε₁ first rises through zero at 0.65 eV, but with an ε₂ of 36 that is too damped to count as a plasmon. The lowest zero that is sharp, or has little loss, is the plasmon at 21.51 eV.", "The mean ε₂ of the transitions between bands is already over 1 at 0.3 eV, the lowest energy that is looked at, so no onset is given. A clear window, in which it stays under 1 just above the plasmon, is looked for only where the plasmon lies under 5 eV.", "At 633 nm, depending on the polarisation, it reflects 51% across c and 47% along c, a contrast of 4 points.", "The absorption of a small sphere of it in water has no strong, clear peak between 0.5 and 5 eV, but rises to 56 μm² per μm³ by 5 eV. The sphere's plasmon needs ε₁ near −3.5 and a small ε₂.", "From 2.60 eV to 3.71 eV, ε₁ is negative for one polarisation and positive for another, and that is the widest of several such stretches. But to count as hyperbolic it has to be larger in size than ε₂ in both, and no such range is 0.05 eV wide. Within that stretch it comes nearest at 2.92 eV, where ε is −1.5 + 15i across c and 1.4 + 14i along c."]}, "run_times": {"this_property": ["r²SCAN single point with independent-particle optics (11 atoms, 432 k-points, 87 empty bands): 33 min on 4 vCPUs (AMD EPYC)."]}}